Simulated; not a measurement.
{"series": "the step X–Cl + H₂O → X–OH + HCl (X is the site's own atom), at the dangling bonds in a stack of HfSiO₄ on Si(001)", "what_changes": "the site", "about": "These values are gathered from the members' own records, and the series may have further members that aren't given here. A pair of members is compared in the methods that have both. The methods disagree on it if two put it in opposite orders, each by more than any stated margin, and it's otherwise too close to tell if one is within that margin. Signs are counted likewise. A percentage is null where the mean size is within the margin. Agreement between methods doesn't show that they're right.", "quantities": [{"quantity": "the barrier from the start, in eV", "methods_and_checks": ["Plane-wave PAW DFT, with waves that fade out about a cutoff of 510 eV and end at 561, the one k-point (¼, ¼, ¼) and 0.01 eV of Gaussian smearing. A learned potential proposed each route, and r²SCAN and HSE06 each relaxed its ends and its elastic band, unless a member's note says otherwise. The other hybrids are single points on HSE06's path, and the other functionals on r²SCAN's. Each member has its own lowest route, so the partner atoms can differ, as well as what the series changes. A route has a start and an end. Each is this route's own local minimum, with the reactants or the products side by side, and their lowest form can lie well under it. A site alone was relaxed once from the clean stack's structure, with no search for lower forms. Against 10 measured activation energies of H₂'s reaction with dangling bonds and of the H's loss, with zero-point terms, HSE06 was 0.35 eV off on average (16% of their size). That missed our marks, but beat predicting no change between like cases. The others' mean misses were: HISS 0.36 eV (17%), r²SCAN 0.39 eV (18%). At the Si and Ge of a channel, its barriers counted from H₂ in the gas were on average 0.33 eV too low (21%), and its energies to free an H atom 0.48 eV too high (18%). Some of the measured barriers count from H₂ dissolved in the oxide, which could move that first error by 0.1 eV (6%) either way. Those are all in Si, SiGe, SiC or SiO₂, and no other material's, passivant's or step's energy was checked."], "members": [{"member": "a dangling bond on Si, backed by three Si, at H126, 0.5 Å into the Si from interface 2, the lower (001) face of Si under HfSiO₄", "note": "In HSE06 the path from the end has to climb at least 0.52 eV out of a well past the top, which is more than its barrier. So no rate is given that way. In HSE06 the path passes a well of at least 0.52 eV, so it is more than one step, and only one of its tops was climbed. In r²SCAN the path from the end has to climb at least 0.51 eV out of a well past the top, which is more than its barrier. So no rate is given that way. In r²SCAN the path passes a well of at least 0.51 eV, so it is more than one step, and only one of its tops was climbed. The two paths differ in whether Hf145–O210 changes, so some of the functionals' spread may come from that.", "HSE06": 1.4, "HISS": 1.45, "r²SCAN": 1.47, "r²SCAN+rVV10": 1.49, "RPBE": 1.29}, {"member": "a dangling bond on Si, backed by two Si and one O, at H120, 0.6 Å into the Si from interface 2, the lower (001) face of Si under HfSiO₄", "note": "In HSE06 the molecule starts bonded to Hf218, 0.67 eV under the separated parts, so the barrier from the start includes freeing it from there. In HSE06 the path passes a well of at least 0.26 eV, so it is more than one step, and only one of its tops was climbed. In r²SCAN the path passes a well of at least 0.27 eV, so it is more than one step, and only one of its tops was climbed.", "HSE06": 1.59, "HISS": 1.6, "r²SCAN": 1.56, "r²SCAN+rVV10": 1.57, "RPBE": 1.59}], "agreement": {"margin": 0.05, "all methods": {"on_each_member's_sign": {"agree": 2, "disagree": 0}, "on_each_pair's_order": {"agree": 1, "disagree": 0}}, "HISS against HSE06": {"on_each_member's_sign": {"agree": 2, "disagree": 0}, "on_each_pair's_order": {"agree": 1, "disagree": 0}, "mean_difference": 0.03, "mean_absolute_difference_as_percent_of_the_mean_size": 2.0, "mean_absolute_difference_in_changes_between_members_as_percent_of_their_mean_size": 21.1}, "r²SCAN against HSE06": {"on_each_member's_sign": {"agree": 2, "disagree": 0}, "on_each_pair's_order": {"agree": 1, "disagree": 0}, "mean_difference": 0.02, "mean_absolute_difference_as_percent_of_the_mean_size": 3.3, "mean_absolute_difference_in_changes_between_members_as_percent_of_their_mean_size": 52.6}, "r²SCAN+rVV10 against HSE06": {"on_each_member's_sign": {"agree": 2, "disagree": 0}, "on_each_pair's_order": {"agree": 1, "disagree": 0}, "mean_difference": 0.035, "mean_absolute_difference_as_percent_of_the_mean_size": 3.7, "mean_absolute_difference_in_changes_between_members_as_percent_of_their_mean_size": 57.9}, "RPBE against HSE06": {"on_each_member's_sign": {"agree": 2, "disagree": 0}, "on_each_pair's_order": {"agree": 1, "disagree": 0}, "mean_difference": -0.055, "mean_absolute_difference_as_percent_of_the_mean_size": 3.7, "mean_absolute_difference_in_changes_between_members_as_percent_of_their_mean_size": 57.9}}}, {"quantity": "the reverse barrier, in eV", "methods_and_checks": ["Plane-wave PAW DFT, with waves that fade out about a cutoff of 510 eV and end at 561, the one k-point (¼, ¼, ¼) and 0.01 eV of Gaussian smearing. A learned potential proposed each route, and r²SCAN and HSE06 each relaxed its ends and its elastic band, unless a member's note says otherwise. The other hybrids are single points on HSE06's path, and the other functionals on r²SCAN's. Each member has its own lowest route, so the partner atoms can differ, as well as what the series changes. A route has a start and an end. Each is this route's own local minimum, with the reactants or the products side by side, and their lowest form can lie well under it. A site alone was relaxed once from the clean stack's structure, with no search for lower forms. Against 10 measured activation energies of H₂'s reaction with dangling bonds and of the H's loss, with zero-point terms, HSE06 was 0.35 eV off on average (16% of their size). That missed our marks, but beat predicting no change between like cases. The others' mean misses were: HISS 0.36 eV (17%), r²SCAN 0.39 eV (18%). At the Si and Ge of a channel, its barriers counted from H₂ in the gas were on average 0.33 eV too low (21%), and its energies to free an H atom 0.48 eV too high (18%). Some of the measured barriers count from H₂ dissolved in the oxide, which could move that first error by 0.1 eV (6%) either way. Those are all in Si, SiGe, SiC or SiO₂, and no other material's, passivant's or step's energy was checked."], "members": [{"member": "a dangling bond on Si, backed by three Si, at H126, 0.5 Å into the Si from interface 2, the lower (001) face of Si under HfSiO₄", "note": "In HSE06 the path from the end has to climb at least 0.52 eV out of a well past the top, which is more than its barrier. So no rate is given that way. In HSE06 the path passes a well of at least 0.52 eV, so it is more than one step, and only one of its tops was climbed. In r²SCAN the path from the end has to climb at least 0.51 eV out of a well past the top, which is more than its barrier. So no rate is given that way. In r²SCAN the path passes a well of at least 0.51 eV, so it is more than one step, and only one of its tops was climbed. The two paths differ in whether Hf145–O210 changes, so some of the functionals' spread may come from that.", "HSE06": 0.08, "HISS": 0.07, "r²SCAN": 0.09, "r²SCAN+rVV10": 0.09, "RPBE": 0.1}, {"member": "a dangling bond on Si, backed by two Si and one O, at H120, 0.6 Å into the Si from interface 2, the lower (001) face of Si under HfSiO₄", "note": "In HSE06 the molecule starts bonded to Hf218, 0.67 eV under the separated parts, so the barrier from the start includes freeing it from there. In HSE06 the path passes a well of at least 0.26 eV, so it is more than one step, and only one of its tops was climbed. In r²SCAN the path passes a well of at least 0.27 eV, so it is more than one step, and only one of its tops was climbed.", "HSE06": 0.17, "HISS": 0.18, "r²SCAN": 0.18, "r²SCAN+rVV10": 0.19, "RPBE": 0.16}], "agreement": {"margin": 0.05, "all methods": {"on_each_member's_sign": {"agree": 2, "disagree": 0}, "on_each_pair's_order": {"agree": 1, "disagree": 0}}, "HISS against HSE06": {"on_each_member's_sign": {"agree": 2, "disagree": 0}, "on_each_pair's_order": {"agree": 1, "disagree": 0}, "mean_difference": 0.0, "mean_absolute_difference_as_percent_of_the_mean_size": 8.0, "mean_absolute_difference_in_changes_between_members_as_percent_of_their_mean_size": 22.2}, "r²SCAN against HSE06": {"on_each_member's_sign": {"agree": 2, "disagree": 0}, "on_each_pair's_order": {"agree": 1, "disagree": 0}, "mean_difference": 0.01, "mean_absolute_difference_as_percent_of_the_mean_size": 8.0, "mean_absolute_difference_in_changes_between_members_as_percent_of_their_mean_size": 0.0}, "r²SCAN+rVV10 against HSE06": {"on_each_member's_sign": {"agree": 2, "disagree": 0}, "on_each_pair's_order": {"agree": 1, "disagree": 0}, "mean_difference": 0.015, "mean_absolute_difference_as_percent_of_the_mean_size": 12.0, "mean_absolute_difference_in_changes_between_members_as_percent_of_their_mean_size": 11.1}, "RPBE against HSE06": {"on_each_member's_sign": {"agree": 2, "disagree": 0}, "on_each_pair's_order": {"agree": 1, "disagree": 0}, "mean_difference": 0.005, "mean_absolute_difference_as_percent_of_the_mean_size": 12.0, "mean_absolute_difference_in_changes_between_members_as_percent_of_their_mean_size": 33.3}}}, {"quantity": "the reaction energy, in eV", "methods_and_checks": ["Plane-wave PAW DFT, with waves that fade out about a cutoff of 510 eV and end at 561, the one k-point (¼, ¼, ¼) and 0.01 eV of Gaussian smearing. A learned potential proposed each route, and r²SCAN and HSE06 each relaxed its ends and its elastic band, unless a member's note says otherwise. The other hybrids are single points on HSE06's path, and the other functionals on r²SCAN's. Each member has its own lowest route, so the partner atoms can differ, as well as what the series changes. A route has a start and an end. Each is this route's own local minimum, with the reactants or the products side by side, and their lowest form can lie well under it. A site alone was relaxed once from the clean stack's structure, with no search for lower forms. Against 10 measured activation energies of H₂'s reaction with dangling bonds and of the H's loss, with zero-point terms, HSE06 was 0.35 eV off on average (16% of their size). That missed our marks, but beat predicting no change between like cases. The others' mean misses were: HISS 0.36 eV (17%), r²SCAN 0.39 eV (18%). At the Si and Ge of a channel, its barriers counted from H₂ in the gas were on average 0.33 eV too low (21%), and its energies to free an H atom 0.48 eV too high (18%). Some of the measured barriers count from H₂ dissolved in the oxide, which could move that first error by 0.1 eV (6%) either way. Those are all in Si, SiGe, SiC or SiO₂, and no other material's, passivant's or step's energy was checked."], "members": [{"member": "a dangling bond on Si, backed by three Si, at H126, 0.5 Å into the Si from interface 2, the lower (001) face of Si under HfSiO₄", "note": "In HSE06 the path from the end has to climb at least 0.52 eV out of a well past the top, which is more than its barrier. So no rate is given that way. In HSE06 the path passes a well of at least 0.52 eV, so it is more than one step, and only one of its tops was climbed. In r²SCAN the path from the end has to climb at least 0.51 eV out of a well past the top, which is more than its barrier. So no rate is given that way. In r²SCAN the path passes a well of at least 0.51 eV, so it is more than one step, and only one of its tops was climbed. The two paths differ in whether Hf145–O210 changes, so some of the functionals' spread may come from that.", "HSE06": 1.32, "HISS": 1.38, "r²SCAN": 1.37, "r²SCAN+rVV10": 1.4, "RPBE": 1.18}, {"member": "a dangling bond on Si, backed by two Si and one O, at H120, 0.6 Å into the Si from interface 2, the lower (001) face of Si under HfSiO₄", "note": "In HSE06 the molecule starts bonded to Hf218, 0.67 eV under the separated parts, so the barrier from the start includes freeing it from there. In HSE06 the path passes a well of at least 0.26 eV, so it is more than one step, and only one of its tops was climbed. In r²SCAN the path passes a well of at least 0.27 eV, so it is more than one step, and only one of its tops was climbed.", "HSE06": 1.42, "HISS": 1.43, "r²SCAN": 1.38, "r²SCAN+rVV10": 1.38, "RPBE": 1.43}], "agreement": {"margin": 0.05, "all methods": {"on_each_member's_sign": {"agree": 2, "disagree": 0}, "on_each_pair's_order": {"agree": 0, "disagree": 0, "too_close_to_tell": 1}}, "HISS against HSE06": {"on_each_member's_sign": {"agree": 2, "disagree": 0}, "on_each_pair's_order": {"agree": 0, "disagree": 0, "too_close_to_tell": 1}, "mean_difference": 0.035, "mean_absolute_difference_as_percent_of_the_mean_size": 2.6, "mean_absolute_difference_in_changes_between_members_as_percent_of_their_mean_size": 50.0}, "r²SCAN against HSE06": {"on_each_member's_sign": {"agree": 2, "disagree": 0}, "on_each_pair's_order": {"agree": 0, "disagree": 0, "too_close_to_tell": 1}, "mean_difference": 0.005, "mean_absolute_difference_as_percent_of_the_mean_size": 3.3, "mean_absolute_difference_in_changes_between_members_as_percent_of_their_mean_size": 90.0}, "r²SCAN+rVV10 against HSE06": {"on_each_member's_sign": {"agree": 2, "disagree": 0}, "on_each_pair's_order": {"agree": 0, "disagree": 0, "too_close_to_tell": 1}, "mean_difference": 0.02, "mean_absolute_difference_as_percent_of_the_mean_size": 4.4, "mean_absolute_difference_in_changes_between_members_as_percent_of_their_mean_size": 120.0}, "RPBE against HSE06": {"on_each_member's_sign": {"agree": 2, "disagree": 0}, "on_each_pair's_order": {"agree": 1, "disagree": 0}, "mean_difference": -0.065, "mean_absolute_difference_as_percent_of_the_mean_size": 5.5, "mean_absolute_difference_in_changes_between_members_as_percent_of_their_mean_size": 150.0}}}, {"quantity": "the top's height over the separated reactants, with the site neutral, any molecule in the gas and any carrier at the band edge of Si, in eV", "methods_and_checks": ["Plane-wave PAW DFT, with waves that fade out about a cutoff of 510 eV and end at 561, the one k-point (¼, ¼, ¼) and 0.01 eV of Gaussian smearing. A learned potential proposed each route, and r²SCAN and HSE06 each relaxed its ends and its elastic band, unless a member's note says otherwise. The other hybrids are single points on HSE06's path, and the other functionals on r²SCAN's. Each member has its own lowest route, so the partner atoms can differ, as well as what the series changes. A route has a start and an end. Each is this route's own local minimum, with the reactants or the products side by side, and their lowest form can lie well under it. A site alone was relaxed once from the clean stack's structure, with no search for lower forms. Against 10 measured activation energies of H₂'s reaction with dangling bonds and of the H's loss, with zero-point terms, HSE06 was 0.35 eV off on average (16% of their size). That missed our marks, but beat predicting no change between like cases. The others' mean misses were: HISS 0.36 eV (17%), r²SCAN 0.39 eV (18%). At the Si and Ge of a channel, its barriers counted from H₂ in the gas were on average 0.33 eV too low (21%), and its energies to free an H atom 0.48 eV too high (18%). Some of the measured barriers count from H₂ dissolved in the oxide, which could move that first error by 0.1 eV (6%) either way. Those are all in Si, SiGe, SiC or SiO₂, and no other material's, passivant's or step's energy was checked."], "members": [{"member": "a dangling bond on Si, backed by three Si, at H126, 0.5 Å into the Si from interface 2, the lower (001) face of Si under HfSiO₄", "note": "In HSE06 the path from the end has to climb at least 0.52 eV out of a well past the top, which is more than its barrier. So no rate is given that way. In HSE06 the path passes a well of at least 0.52 eV, so it is more than one step, and only one of its tops was climbed. In r²SCAN the path from the end has to climb at least 0.51 eV out of a well past the top, which is more than its barrier. So no rate is given that way. In r²SCAN the path passes a well of at least 0.51 eV, so it is more than one step, and only one of its tops was climbed. The two paths differ in whether Hf145–O210 changes, so some of the functionals' spread may come from that.", "HSE06": 1.0, "HISS": 0.93, "r²SCAN": 0.77, "r²SCAN+rVV10": 0.55, "RPBE": 1.48}, {"member": "a dangling bond on Si, backed by two Si and one O, at H120, 0.6 Å into the Si from interface 2, the lower (001) face of Si under HfSiO₄", "note": "In HSE06 the molecule starts bonded to Hf218, 0.67 eV under the separated parts, so the barrier from the start includes freeing it from there. In HSE06 the path passes a well of at least 0.26 eV, so it is more than one step, and only one of its tops was climbed. In r²SCAN the path passes a well of at least 0.27 eV, so it is more than one step, and only one of its tops was climbed.", "HSE06": 0.91, "HISS": 0.79, "r²SCAN": 0.63, "r²SCAN+rVV10": 0.39, "RPBE": 1.51}], "agreement": {"margin": 0.05, "all methods": {"on_each_member's_sign": {"agree": 2, "disagree": 0}, "on_each_pair's_order": {"agree": 0, "disagree": 0, "too_close_to_tell": 1}}, "HISS against HSE06": {"on_each_member's_sign": {"agree": 2, "disagree": 0}, "on_each_pair's_order": {"agree": 1, "disagree": 0}, "mean_difference": -0.095, "mean_absolute_difference_as_percent_of_the_mean_size": 9.9, "mean_absolute_difference_in_changes_between_members_as_percent_of_their_mean_size": 55.6}, "r²SCAN against HSE06": {"on_each_member's_sign": {"agree": 2, "disagree": 0}, "on_each_pair's_order": {"agree": 1, "disagree": 0}, "mean_difference": -0.255, "mean_absolute_difference_as_percent_of_the_mean_size": 26.7, "mean_absolute_difference_in_changes_between_members_as_percent_of_their_mean_size": 55.6}, "r²SCAN+rVV10 against HSE06": {"on_each_member's_sign": {"agree": 2, "disagree": 0}, "on_each_pair's_order": {"agree": 1, "disagree": 0}, "mean_difference": -0.485, "mean_absolute_difference_as_percent_of_the_mean_size": 50.8, "mean_absolute_difference_in_changes_between_members_as_percent_of_their_mean_size": 77.8}, "RPBE against HSE06": {"on_each_member's_sign": {"agree": 2, "disagree": 0}, "on_each_pair's_order": {"agree": 0, "disagree": 0, "too_close_to_tell": 1}, "mean_difference": 0.54, "mean_absolute_difference_as_percent_of_the_mean_size": 56.5, "mean_absolute_difference_in_changes_between_members_as_percent_of_their_mean_size": 133.3}}}]}